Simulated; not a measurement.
{"formula": "Nb4CrRu3", "space_group": "P4/mmm", "property": "plasma frequency and Fermi velocity", "method": {"name": "r²SCAN", "program": "The DFT code and BoltzTraP2 26.3.1", "known_error": "In our tests on 28 metals, its plasma frequencies missed the measured ones by 13% in the median and were mostly too high, most of all in the magnets Fe and FeSn, at 1.7 and 2.6 times the measured."}, "notes": ["BoltzTraP2 interpolated the bands from 2541 irreducible k-points. The sums over the Fermi surface are at 300 K, without spin–orbit coupling. The plasma frequency is Drude's, unscreened. All electrons are taken to have one mean free path λ, which isn't calculated. Correlations that make electrons heavier are left out.", "These are the figures of the magnetic order that is given, and can change much with that order.", "The remaining notes are on the crystal's structure and ground state.", "r²SCAN puts the magnetic metals Cr, Fe and Co too low in energy beside many of their compounds, so one that has been made can seem unstable, most of all where that element is among its competing phases."], "caution": "The crystal's structure or ground state is in some doubt; see the notes after the results.", "structure": {"cell": {"a": 3.115, "c": 12.77}, "sites": [["Nb", "2g", 0, 0, 0.1168], ["Nb", "2g", 0, 0, 0.3729], ["Cr", "1c", 0.5, 0.5, 0], ["Ru", "1d", 0.5, 0.5, 0.5], ["Ru", "2h", 0.5, 0.5, 0.2463]], "relaxed_in": "r²SCAN", "starting_structure": "a calculated one from the Alexandria database"}, "values": {"plasma_frequency_eV": 4.36, "rms_fermi_velocity_1e5_m_per_s": 3.71, "resistivity_times_mean_free_path_1e-16_ohm_m2": 10.9, "lowest_plasma_frequency_eV": 3.55, "highest_plasma_frequency_eV": 4.72, "resistivity_times_mean_free_path_along_best_axis_1e-16_ohm_m2": 9.53, "resistivity_times_mean_free_path_along_worst_axis_1e-16_ohm_m2": 15.2, "spin_polarisation_of_current_percent": -3}, "ground_state": {"method": "r²SCAN", "program": "dft", "energy_above_hull_meV_per_atom": 71, "magnetic_order": "ferromagnetic"}, "notes_on_the_results": {"notes": ["The plasma frequency is 4.72 eV in the ab plane and 3.55 along c, with a root mean square of 4.36.", "The resistivity times λ is 9.53 × 10⁻¹⁶ Ω m² in the ab plane and 15.2 along c, with a harmonic mean of 10.9.", "The mean plasma frequency is 3.04 eV for the majority spin and 3.13 eV for the minority spin, which add in squares. In these sums the two spins have 0.57 and 0.25 states per eV and atom, with root-mean-square velocities of 3.09 and 4.84 × 10⁵ m/s. With one relaxation time, the current's spin polarisation is 3%, in favour of the minority spin.", "The remaining notes are on the crystal's structure and ground state.", "DFT often gives a metal weak moments that the real one lacks, so this one's may not be real.", "The ground state leaves out spin–orbit coupling, which is strong on Ru, and can change or remove the moments, and with them the order and any gap."]}, "run_times": {"this_property": ["r²SCAN single point with band energies, 13 runs (8 atoms, 784 k-points, spin-polarised): from 16 s (bands at 77 k-points) to 33 s (bands at 635 k-points) on 16 vCPUs (AMD EPYC), summing to 5.8 min.", "BoltzTraP2, band interpolation and Boltzmann transport, 5 runs (8 atoms, 20 bands): from 9 s (77 irreducible k-points) to 59 s (2,541 irreducible k-points) on 4 vCPUs (Intel Xeon), summing to 1.8 min.", "Together these used 99 vCPU-minutes."]}}